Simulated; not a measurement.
{"formula": "Ba8In8O19", "space_group": "Cm", "property": "relaxed structure and formation energy", "method": {"name": "r²SCAN", "program": "dft", "known_error": "On oxides and halides in our tests, it missed measured formation enthalpies by 0.07 eV per atom and volumes by 1% on average. Its competing phases and elements may have used any of our builds. Put on one zero, their energies agreed within 0.13 meV per atom in nine of ten, but about one magnetic run in fifty ended in another state."}, "notes": ["A learned potential took the relaxation's first steps, and DFT finished it. No distortion of lower symmetry was looked for, except any that an order of spins or orbitals brings, so the crystal may be unstable against one.", "The hull is built from a list of measured and predicted phases of these elements, in the same method. Most of those were relaxed by a learned potential and then loosely by DFT, which in a few left the potential's cell as it was.", "A label such as Ba1 counts that element's sites, in the structure's order.", "The formation energy is relative to bcc Ba, tetragonal In and O₂ molecules.", "Our list of phases has no other structure of this formula, so none was compared.", "The relaxed crystal is itself among the listed phases, one from the Materials Project.", "The gap of an oxide of Zn, Cd, In or tetravalent Sn in r²SCAN is often half the real one."], "caution": "Some of these results are doubtful; see the notes after them.", "values": {"formation_energy_eV_per_atom": -2.28, "energy_above_hull_meV_per_atom": 15, "cohesive_energy_eV_per_atom": 4.84, "band_gap_eV": 1.86, "density_g_per_cm3": 6.34, "volume_Å3_per_atom": 17.38, "magnetic_order": "none", "dimensions_of_bonding": 3, "is_polar": true, "nearest_neighbours_Å": {"In–O": 2.04, "Ba–O": 2.64}, "neighbours": {"Ba1 and Ba3": "8 O at 2.65 to 3.19 Å [1 more O at 3.54 to 3.56 Å]", "Ba2": "8 O at 2.64 to 3.18 Å [1 more O at 3.53 Å]", "Ba4": "7 O at 2.64 to 3.10 Å [1 more O at 3.60 Å]", "In1 and In2": "4 O at 2.04 to 2.08 Å [InO₄, with angles of 102 to 137°]", "In3 and In4": "3 O at 2.08 to 2.11 Å and 1 In at 3.03 Å [InO₃, with angles of 96, 101, 122 and 125°]", "In5 and In6": "6 O at 2.12 to 2.35 Å [InO₆ octahedron, uneven bonds, angles 83 to 96°]", "O1, O2 and O3": "2 In at 2.07 to 2.11 Å (133 to 142° apart) and 2 Ba at 2.64 to 2.71 Å", "O4, O5, O8 and O9": "2 In at 2.12 to 2.17 Å (171 to 175° apart) and 4 Ba at 2.73 to 2.92 Å", "O6": "2 In at 2.04 and 2.35 Å (147° apart) and 3 Ba (1 at 2.64, 1 at 2.88 and 1 at 3.18 Å)", "O7 and O11": "2 In at 2.08 to 2.30 Å (144° apart) and 3 Ba at 2.68 to 3.15 Å", "O10": "2 In at 2.04 and 2.33 Å (149° apart) and 3 Ba (1 at 2.64, 1 at 2.84 and 1 at 3.19 Å)"}, "shortest_distances_of_other_pairs_Å": {"Ba–In": 3.43, "Ba–Ba": 3.57}, "lowest_mixture_of_other_formulas": [{"formula": "Ba3In2O6", "space_group": "I4/mmm", "share_of_atoms": 0.663, "formation_energy_eV_per_atom": -2.413, "structure_is_from": "the Materials Project"}, {"formula": "BaIn2O4", "space_group": "P2_1/m", "share_of_atoms": 0.317, "formation_energy_eV_per_atom": -2.17, "structure_is_from": "OQMD"}, {"formula": "BaIn7", "space_group": "P4/mmm", "share_of_atoms": 0.02, "formation_energy_eV_per_atom": -0.326, "structure_is_by_analogy": true}], "energy_above_that_mixture_meV_per_atom": 15}, "structure": {"cell": {"a": 8.632, "b": 16.593, "c": 8.498, "beta": 91.66}, "sites": [["Ba", "4b", 0, 0.1372, 0], ["Ba", "4b", -0.0008, 0.36, 0.5024], ["Ba", "4b", 0.0183, 0.3614, 0.9884], ["Ba", "4b", 0.0235, 0.1454, 0.4871], ["In", "2a", 0.2398, 0, 0.7801], ["In", "2a", 0.3007, 0, 0.2261], ["In", "2a", 0.7503, 0, 0.3308], ["In", "2a", 0.8013, 0, 0.6852], ["In", "4b", 0.2585, 0.2526, 0.2419], ["In", "4b", 0.2576, 0.2527, 0.7441], ["O", "2a", 0.0053, 0, 0.8278], ["O", "2a", 0.365, 0, 0.9926], ["O", "2a", 0.5077, 0, 0.3554], ["O", "4b", 0.0074, 0.2412, 0.7469], ["O", "4b", 0.008, 0.2595, 0.2471], ["O", "4b", 0.2162, 0.1133, 0.2605], ["O", "4b", 0.2198, 0.3883, 0.7602], ["O", "4b", 0.2604, 0.2583, 0.4926], ["O", "4b", 0.2619, 0.243, 0.9933], ["O", "4b", 0.275, 0.1144, 0.702], ["O", "4b", 0.2832, 0.39, 0.2181]], "relaxed_in": "r²SCAN", "before_relaxation": {"source": "a calculated one from the Materials Project", "space_group": "Cm", "cell": {"a": 8.65, "b": 16.716, "c": 8.517, "beta": 91.63}, "sites": [["Ba", "4b", 0, 0.1373, 0], ["Ba", "4b", 0.0002, 0.3599, 0.5024], ["Ba", "4b", 0.0185, 0.3614, 0.9897], ["Ba", "4b", 0.0217, 0.1449, 0.4883], ["In", "2a", 0.2399, 0, 0.7812], ["In", "2a", 0.3011, 0, 0.2264], ["In", "2a", 0.7498, 0, 0.3313], ["In", "2a", 0.8018, 0, 0.6862], ["In", "4b", 0.2584, 0.2522, 0.2427], ["In", "4b", 0.2579, 0.2522, 0.7447], ["O", "2a", 0.0054, 0, 0.8288], ["O", "2a", 0.366, 0, 0.993], ["O", "2a", 0.5077, 0, 0.356], ["O", "4b", 0.0076, 0.2421, 0.7476], ["O", "4b", 0.008, 0.2587, 0.2478], ["O", "4b", 0.2177, 0.1131, 0.2599], ["O", "4b", 0.2232, 0.3878, 0.7593], ["O", "4b", 0.2604, 0.2573, 0.4933], ["O", "4b", 0.2621, 0.2433, 0.9941], ["O", "4b", 0.2739, 0.1143, 0.7046], ["O", "4b", 0.2812, 0.3896, 0.2208]]}}, "notes_on_the_results": {"notes": ["Through their 8 O, Ba1 to Ba3 each share faces with 3 Ba and 3 In, edges with 2 In, and corners with 9 Ba and 3 In. Through its 7 O, Ba4 shares faces with 3 Ba and 3 In, an edge with 1 In, and corners with 8 Ba and 3 In. Through its 3 to 6 O, each In shares faces with 0 to 6 Ba, edges with 0 to 2 Ba, and corners with 0 to 8 Ba and 3 to 6 In (In–O–In 133 to 175°).", "No moments survive from a start with parallel spins.", "Whether the band gap is direct is left open, since the calculated cell is nearly 2 copies of a smaller one, whose bands it folds together."]}, "run_times": {"relaxation_and_ground_state": ["The learned potential PET-MAD, first guess at the structure, which DFT may not use (35 atoms): 13 s on 4 vCPUs (Intel Xeon).", "r²SCAN single point, 2 runs (35 atoms): 17 s (16 k-points, spin-polarised) and 32 s (81 k-points) on 16 vCPUs (AMD EPYC).", "r²SCAN relaxation (35 atoms, 16 k-points, 6 steps): 21 s on 16 vCPUs (AMD EPYC).", "r²SCAN single point with band energies, 3 runs (35 atoms, 16 k-points): from 19 s (bands at 11 k-points) to 49 s (bands at 61 k-points) on 16 vCPUs (AMD EPYC), summing to 92 s.", "Together these used 44 vCPU-minutes."]}}